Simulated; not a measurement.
{"material": "amorphous Nb₀.₉Zr₀.₁O₂.₄₅ on GaSb", "family": "amorphous insulators on silicon, germanium and other cubic channels", "design": {"channel": "GaSb", "host": "Nb", "guest": "Zr", "share": 0.1, "nitrogen": 0}, "what": "one periodic stack of amorphous Nb₀.₉Zr₀.₁O₂.₄₅ and GaSb(001), with two interfaces", "formula": "Ga48Nb38Zr4O115Sb40", "method": "A stack is periodic, with two abrupt interfaces on GaSb(001), and has no native oxide, interlayer, hydrogen or fixed charge. Both of the channel's faces end in Ga. The insulator has just enough extra anions to take the electrons of the faces' cut bonds. The insulator was melted and quenched between the faces by the learned potential PET-MAD, with every mass set to 25 u, under restraints that keep the channel whole, its back bonds free of anions, the anions apart and the film unpolarised. Then r²SCAN relaxed it for up to about eight steps at one k-point, with the channel's inner planes held, and lined up the two sides by the potentials at their atoms. The insulator's edges are medians over 6 cells of the glass alone, which PET-MAD quenched and r²SCAN relaxed. They are from PBE0 with 1/ε∞ of exact exchange, in one snapshot of PET-MAD's zero-point and 300 K vibrations. The channel's edges are HSE06's at r²SCAN's lattice, with the valence edge raised as spin–orbit coupling raises r²SCAN's. The code is our DFT code, but for the channel's lattice and spin–orbit shift and the glass's ε∞, which are VASP's.", "check_against_measurements": {"summary": "This method failed its check, against internal photoemission from one group on 12 channels and photoemission from seven groups on silicon. Between channels, a change in the insulator's conduction edge over the channel's valence edge was 0.68 eV off (root mean square), where 0.5 was allowed and predicting no change gives 0.70. A change of insulator was 0.69 eV off for electrons, against 0.64, and 0.87 for holes, against 0.92. Without silica, both were about twice as far off as predicting no change. Against internal photoemission, the conduction edges of insulators other than silica lay 0.5 eV too low on silicon, on average, and 0.5 eV too high on germanium. Barriers for holes were 0.7 eV too high on average, and Al₂O₃'s and HfO₂'s on silicon 0.9 to 2.3 eV too high. Nine of the alloy channels weren't compared, SiGe among them. The channel's gap, which the barrier for electrons subtracts, is unchecked, as are the density, the permittivity and the bonds.", "properties": {}}, "caveats": ["The potential feels no long-range field, and it sets where the ions near the interface end up, and so the interface's dipole. Melting eight pairs again in r²SCAN moved their mean barriers by up to 0.7 eV, and the standard errors leave that out.", "A stack has a gap if r²SCAN gives it over 0.3 eV at its one k-point. The others are averaged in, and the mean is unsound if they are the majority.", "By our own rule, a cell is partly crystallised if its cations' strongest Bragg peak is over half a perfect crystal's. Glassy ones have 0.15 to 0.4 of it, and some lie between.", "The hybrid's gaps of these glasses can miss those of real films by about 2 eV either way. Silica's is 9.9 eV against a measured 8.9 (Afanas'ev and Stesmans, 2000)."], "this_stack": {"electron_barrier_ev": 0.481, "hole_barrier_ev": 4.381, "r2scan_gap_at_one_k_point_ev": 0.529}, "mean_of_all_stacks": {"electron_barrier_ev": 0.747, "hole_barrier_ev": 4.116, "percent_with_a_gap": 80.0}, "partly_crystallised": false, "strongest_bragg_peak_of_the_cations": 0.164, "mean_atom_of_the_channel_faces": {"bonds_to_insulator_anions": 2.125, "bonds_to_insulator_cations": 0.062, "bonds_along_the_face": 0.0, "share_with_under_four_bonds": 0.0}, "largest_force_left_ev_angstrom": 0.637, "quench_ps": 14.7, "structure_from_learned_potential": {"lattice_angstrom": [[12.272, 0.0, 0.0], [0.0, 12.272, 0.0], [0.0, 0.0, 34.374]], "sites_fractional": [["Ga", 0.9695, 0.9891, 0.4497], ["Ga", 0.2823, 0.2849, 0.4491], ["Ga", 0.1111, 0.5057, 0.4726], ["Ga", 0.2154, 0.7256, 0.4454], ["Ga", 0.5206, 0.0154, 0.4351], ["Ga", 0.692, 0.2109, 0.4531], ["Ga", 0.4967, 0.4647, 0.4422], ["Ga", 0.7463, 0.7044, 0.4352], ["Sb", 0.1291, 0.3812, 0.4075], ["Sb", 0.3704, 0.1314, 0.4012], ["Sb", 0.1123, 0.8763, 0.4038], ["Sb", 0.3759, 0.6229, 0.4043], ["Sb", 0.6287, 0.3584, 0.3983], ["Sb", 0.8592, 0.129, 0.4073], ["Sb", 0.636, 0.8677, 0.3982], ["Sb", 0.8993, 0.5943, 0.4032], ["Ga", 0.9968, 0.2518, 0.3617], ["Ga", 0.2439, 0.9976, 0.3588], ["Ga", 0.9924, 0.7442, 0.3588], ["Ga", 0.2504, 0.5019, 0.3589], ["Ga", 0.4949, 0.2463, 0.3549], ["Ga", 0.7528, 0.0026, 0.3567], ["Ga", 0.4967, 0.7477, 0.3578], ["Ga", 0.7553, 0.5034, 0.3573], ["Sb", 0.125, 0.125, 0.3124], ["Sb", 0.375, 0.375, 0.3124], ["Sb", 0.125, 0.625, 0.3124], ["Sb", 0.375, 0.875, 0.3124], ["Sb", 0.625, 0.125, 0.3124], ["Sb", 0.875, 0.375, 0.3124], ["Sb", 0.625, 0.625, 0.3124], ["Sb", 0.875, 0.875, 0.3124], ["Ga", 0.0, 0.0, 0.2678], ["Ga", 0.25, 0.25, 0.2678], ["Ga", 0.0, 0.5, 0.2678], ["Ga", 0.25, 0.75, 0.2678], ["Ga", 0.5, 0.0, 0.2678], ["Ga", 0.75, 0.25, 0.2678], ["Ga", 0.5, 0.5, 0.2678], ["Ga", 0.75, 0.75, 0.2678], ["Sb", 0.125, 0.375, 0.2231], ["Sb", 0.375, 0.125, 0.2231], ["Sb", 0.125, 0.875, 0.2231], ["Sb", 0.375, 0.625, 0.2231], ["Sb", 0.625, 0.375, 0.2231], ["Sb", 0.875, 0.125, 0.2231], ["Sb", 0.625, 0.875, 0.2231], ["Sb", 0.875, 0.625, 0.2231], ["Ga", 0.0, 0.25, 0.1785], ["Ga", 0.25, 0.0, 0.1785], ["Ga", 0.0, 0.75, 0.1785], ["Ga", 0.25, 0.5, 0.1785], ["Ga", 0.5, 0.25, 0.1785], ["Ga", 0.75, 0.0, 0.1785], ["Ga", 0.5, 0.75, 0.1785], ["Ga", 0.75, 0.5, 0.1785], ["Sb", 0.125, 0.125, 0.1339], ["Sb", 0.375, 0.375, 0.1339], ["Sb", 0.125, 0.625, 0.1339], ["Sb", 0.375, 0.875, 0.1339], ["Sb", 0.625, 0.125, 0.1339], ["Sb", 0.875, 0.375, 0.1339], ["Sb", 0.625, 0.625, 0.1339], ["Sb", 0.875, 0.875, 0.1339], ["Ga", 0.0004, 0.0025, 0.0887], ["Ga", 0.2422, 0.2559, 0.0883], ["Ga", 0.0048, 0.5003, 0.0876], ["Ga", 0.2503, 0.7469, 0.0894], ["Ga", 0.4995, 0.0045, 0.0894], ["Ga", 0.7505, 0.2465, 0.0873], ["Ga", 0.5071, 0.4975, 0.0873], ["Ga", 0.7458, 0.7519, 0.0881], ["Sb", 0.1158, 0.369, 0.0418], ["Sb", 0.371, 0.1272, 0.0454], ["Sb", 0.1234, 0.8732, 0.0447], ["Sb", 0.3775, 0.6262, 0.0456], ["Sb", 0.6276, 0.3671, 0.0406], ["Sb", 0.8799, 0.1244, 0.042], ["Sb", 0.6253, 0.8871, 0.0439], ["Sb", 0.8725, 0.6253, 0.0451], ["Ga", 0.9691, 0.2548, 0.9874], ["Ga", 0.2712, 0.9767, 0.0029], ["Ga", 0.9704, 0.777, 0.0022], ["Ga", 0.2748, 0.4682, 0.0046], ["Ga", 0.4657, 0.2706, 0.9983], ["Ga", 0.7756, 0.9817, 0.9963], ["Ga", 0.4716, 0.7843, 0.0042], ["Ga", 0.7912, 0.4629, 0.0008], ["O", 0.5973, 0.0815, 0.7287], ["O", 0.4196, 0.5696, 0.7497], ["O", 0.5882, 0.5862, 0.6716], ["O", 0.995, 0.1794, 0.6454], ["Nb", 0.6321, 0.373, 0.8821], ["Nb", 0.9115, 0.722, 0.8202], ["O", 0.1013, 0.1994, 0.9657], ["O", 0.7648, 0.6629, 0.8249], ["Nb", 0.174, 0.1415, 0.9234], ["O", 0.9872, 0.3424, 0.592], ["O", 0.3791, 0.3909, 0.4654], ["O", 0.0111, 0.7452, 0.9506], ["O", 0.1546, 0.3828, 0.8805], ["O", 0.3746, 0.3766, 0.9845], ["O", 0.9244, 0.621, 0.7731], ["Nb", 0.163, 0.0996, 0.514], ["O", 0.7256, 0.0433, 0.9499], ["O", 0.8316, 0.0519, 0.7101], ["Zr", 0.3124, 0.3445, 0.8641], ["O", 0.5159, 0.1287, 0.5521], ["O", 0.2194, 0.0625, 0.872], ["O", 0.1764, 0.8549, 0.7653], ["O", 0.4623, 0.9115, 0.7468], ["Nb", 0.7687, 0.1569, 0.9177], ["O", 0.8509, 0.8142, 0.564], ["Zr", 0.2342, 0.5134, 0.6089], ["O", 0.1841, 0.0946, 0.7748], ["Nb", 0.5565, 0.9995, 0.5241], ["O", 0.5645, 0.7768, 0.8073], ["O", 0.7293, 0.2194, 0.768], ["Nb", 0.7805, 0.852, 0.5178], ["O", 0.4008, 0.1254, 0.7797], ["O", 0.7047, 0.3058, 0.9228], ["O", 0.7226, 0.5401, 0.9615], ["O", 0.8849, 0.8654, 0.8124], ["O", 0.4836, 0.3309, 0.8868], ["O", 0.1671, 0.8695, 0.6801], ["O", 0.0802, 0.9261, 0.8311], ["O", 0.2216, 0.2273, 0.4944], ["O", 0.4905, 0.1868, 0.9536], ["O", 0.0536, 0.1767, 0.889], ["O", 0.2718, 0.7855, 0.4915], ["Nb", 0.2817, 0.0898, 0.8237], ["O", 0.3654, 0.8737, 0.9784], ["Nb", 0.9507, 0.1568, 0.6951], ["O", 0.6079, 0.3513, 0.5748], ["O", 0.0163, 0.4562, 0.5101], ["O", 0.9077, 0.3413, 0.8553], ["O", 0.0979, 0.6439, 0.4569], ["O", 0.5746, 0.7307, 0.9695], ["O", 0.0083, 0.8051, 0.6211], ["O", 0.2031, 0.2438, 0.8266], ["Nb", 0.0742, 0.543, 0.7802], ["O", 0.2693, 0.4377, 0.6586], ["O", 0.02, 0.2481, 0.7299], ["Nb", 0.0512, 0.2985, 0.8545], ["O", 0.5022, 0.5468, 0.9373], ["O", 0.4607, 0.952, 0.4799], ["O", 0.8282, 0.0734, 0.7985], ["Nb", 0.5295, 0.5118, 0.7161], ["O", 0.3973, 0.3393, 0.5407], ["O", 0.2928, 0.2294, 0.9155], ["O", 0.0917, 0.5443, 0.582], ["O", 0.604, 0.6758, 0.7374], ["O", 0.8866, 0.1944, 0.9454], ["O", 0.4516, 0.4074, 0.6932], ["Nb", 0.5916, 0.6612, 0.5046], ["Nb", 0.358, 0.5652, 0.8001], ["O", 0.9531, 0.6339, 0.656], ["O", 0.2401, 0.5119, 0.5034], ["Nb", 0.6774, 0.7122, 0.6845], ["O", 0.507, 0.5637, 0.8216], ["O", 0.6101, 0.1369, 0.8876], ["O", 0.8099, 0.7122, 0.7118], ["Nb", 0.4392, 0.0775, 0.7326], ["Nb", 0.8834, 0.7187, 0.6075], ["O", 0.9134, 0.9386, 0.8926], ["O", 0.0805, 0.4, 0.8018], ["O", 0.7665, 0.7365, 0.9245], ["Nb", 0.9005, 0.8043, 0.9204], ["O", 0.7752, 0.72, 0.4897], ["O", 0.2577, 0.0184, 0.477], ["Nb", 0.4786, 0.2659, 0.5759], ["Nb", 0.6405, 0.6395, 0.935], ["O", 0.7515, 0.731, 0.6341], ["O", 0.8194, 0.4185, 0.5462], ["O", 0.2253, 0.8443, 0.8807], ["O", 0.4217, 0.1904, 0.6974], ["O", 0.9356, 0.7196, 0.874], ["O", 0.2164, 0.5689, 0.7707], ["O", 0.2235, 0.9774, 0.5459], ["Nb", 0.6149, 0.6603, 0.839], ["O", 0.8858, 0.595, 0.5785], ["O", 0.4215, 0.9953, 0.9034], ["O", 0.3015, 0.7002, 0.8212], ["Nb", 0.973, 0.4679, 0.561], ["Nb", 0.3215, 0.9141, 0.5107], ["O", 0.0449, 0.0373, 0.7125], ["O", 0.4441, 0.9231, 0.5493], ["O", 0.6971, 0.3089, 0.8392], ["Nb", 0.9291, 0.6092, 0.7117], ["O", 0.0516, 0.7123, 0.7139], ["O", 0.119, 0.1525, 0.5665], ["O", 0.249, 0.304, 0.7285], ["Nb", 0.1087, 0.2481, 0.6074], ["O", 0.8717, 0.8767, 0.9771], ["O", 0.0741, 0.6886, 0.8143], ["O", 0.8295, 0.4859, 0.708], ["O", 0.0385, 0.5012, 0.7297], ["Nb", 0.5807, 0.8267, 0.7549], ["O", 0.669, 0.5775, 0.5403], ["Nb", 0.3206, 0.8901, 0.9186], ["O", 0.7, 0.9172, 0.7655], ["Nb", 0.8285, 0.2372, 0.8159], ["O", 0.6954, 0.3043, 0.4949], ["O", 0.6365, 0.4235, 0.7399], ["O", 0.8313, 0.1348, 0.8669], ["O", 0.7021, 0.9829, 0.5383], ["O", 0.3593, 0.5289, 0.5727], ["Zr", 0.1428, 0.2555, 0.7679], ["O", 0.3902, 0.1806, 0.8513], ["O", 0.3354, 0.5115, 0.8787], ["Nb", 0.3636, 0.5883, 0.9236], ["O", 0.8224, 0.2612, 0.6976], ["Nb", 0.7361, 0.0638, 0.7506], ["O", 0.1998, 0.6546, 0.642], ["O", 0.58, 0.7164, 0.8858], ["O", 0.6581, 0.5224, 0.8805], ["O", 0.2087, 0.2224, 0.6516], ["Nb", 0.7804, 0.3612, 0.7352], ["O", 0.2, 0.3564, 0.591], ["O", 0.4409, 0.6425, 0.5123], ["O", 0.615, 0.8422, 0.694], ["Nb", 0.1714, 0.9587, 0.7258], ["O", 0.8623, 0.3637, 0.7806], ["O", 0.307, 0.9376, 0.8171], ["O", 0.4153, 0.2709, 0.6227], ["O", 0.6074, 0.0931, 0.4723], ["Nb", 0.1982, 0.8256, 0.8217], ["O", 0.9897, 0.1878, 0.8138], ["O", 0.3733, 0.7426, 0.9193], ["Nb", 0.3785, 0.4929, 0.5195], ["Nb", 0.3168, 0.3035, 0.6787], ["O", 0.6126, 0.8171, 0.5143], ["O", 0.303, 0.0165, 0.7119], ["Zr", 0.941, 0.008, 0.84], ["O", 0.0361, 0.0689, 0.4894], ["O", 0.5446, 0.4747, 0.4965], ["Nb", 0.6785, 0.4152, 0.5312], ["O", 0.9101, 0.3898, 0.9864], ["O", 0.8694, 0.9208, 0.483], ["O", 0.2242, 0.0013, 0.9486], ["Nb", 0.0955, 0.7425, 0.662], ["Nb", 0.471, 0.1521, 0.902], ["O", 0.2589, 0.5551, 0.9594], ["O", 0.3332, 0.4194, 0.8118], ["O", 0.6136, 0.6355, 0.4514]]}, "structure_after_r2scan": {"lattice_angstrom": [[12.272, 0.0, 0.0], [0.0, 12.272, 0.0], [0.0, 0.0, 34.374]], "sites_fractional": [["Ga", 0.977, 0.9866, 0.4481], ["Ga", 0.2932, 0.2801, 0.4491], ["Ga", 0.1183, 0.5024, 0.4719], ["Ga", 0.2196, 0.7234, 0.4462], ["Ga", 0.5274, 0.0161, 0.4344], ["Ga", 0.7002, 0.2101, 0.4522], ["Ga", 0.5028, 0.4674, 0.4418], ["Ga", 0.7473, 0.7051, 0.4342], ["Sb", 0.1387, 0.3766, 0.4084], ["Sb", 0.3761, 0.1292, 0.4011], ["Sb", 0.1167, 0.8723, 0.4041], ["Sb", 0.3786, 0.6217, 0.4051], ["Sb", 0.6323, 0.3574, 0.3984], ["Sb", 0.8647, 0.1275, 0.4073], ["Sb", 0.6386, 0.867, 0.3981], ["Sb", 0.8998, 0.5928, 0.4033], ["Ga", 0.0, 0.2537, 0.3615], ["Ga", 0.2446, 0.9973, 0.3586], ["Ga", 0.9932, 0.7434, 0.3582], ["Ga", 0.2525, 0.502, 0.3587], ["Ga", 0.4968, 0.2478, 0.3546], ["Ga", 0.7552, 0.0036, 0.3563], ["Ga", 0.4973, 0.7473, 0.3575], ["Ga", 0.7562, 0.5039, 0.3568], ["Sb", 0.125, 0.125, 0.3124], ["Sb", 0.375, 0.375, 0.3124], ["Sb", 0.125, 0.625, 0.3124], ["Sb", 0.375, 0.875, 0.3124], ["Sb", 0.625, 0.125, 0.3124], ["Sb", 0.875, 0.375, 0.3124], ["Sb", 0.625, 0.625, 0.3124], ["Sb", 0.875, 0.875, 0.3124], ["Ga", 0.0, 0.0, 0.2678], ["Ga", 0.25, 0.25, 0.2678], ["Ga", 0.0, 0.5, 0.2678], ["Ga", 0.25, 0.75, 0.2678], ["Ga", 0.5, 0.0, 0.2678], ["Ga", 0.75, 0.25, 0.2678], ["Ga", 0.5, 0.5, 0.2678], ["Ga", 0.75, 0.75, 0.2678], ["Sb", 0.125, 0.375, 0.2231], ["Sb", 0.375, 0.125, 0.2231], ["Sb", 0.125, 0.875, 0.2231], ["Sb", 0.375, 0.625, 0.2231], ["Sb", 0.625, 0.375, 0.2231], ["Sb", 0.875, 0.125, 0.2231], ["Sb", 0.625, 0.875, 0.2231], ["Sb", 0.875, 0.625, 0.2231], ["Ga", 0.0, 0.25, 0.1785], ["Ga", 0.25, 0.0, 0.1785], ["Ga", 0.0, 0.75, 0.1785], ["Ga", 0.25, 0.5, 0.1785], ["Ga", 0.5, 0.25, 0.1785], ["Ga", 0.75, 0.0, 0.1785], ["Ga", 0.5, 0.75, 0.1785], ["Ga", 0.75, 0.5, 0.1785], ["Sb", 0.125, 0.125, 0.1339], ["Sb", 0.375, 0.375, 0.1339], ["Sb", 0.125, 0.625, 0.1339], ["Sb", 0.375, 0.875, 0.1339], ["Sb", 0.625, 0.125, 0.1339], ["Sb", 0.875, 0.375, 0.1339], ["Sb", 0.625, 0.625, 0.1339], ["Sb", 0.875, 0.875, 0.1339], ["Ga", 0.0008, 0.0023, 0.0897], ["Ga", 0.2431, 0.2542, 0.0879], ["Ga", 0.0064, 0.4985, 0.0874], ["Ga", 0.2531, 0.743, 0.09], ["Ga", 0.5014, 0.003, 0.0894], ["Ga", 0.75, 0.2455, 0.0878], ["Ga", 0.5073, 0.4971, 0.0873], ["Ga", 0.7454, 0.7511, 0.0883], ["Sb", 0.1215, 0.3711, 0.0397], ["Sb", 0.3712, 0.1231, 0.0447], ["Sb", 0.1238, 0.8698, 0.0466], ["Sb", 0.3762, 0.6228, 0.0435], ["Sb", 0.6262, 0.3638, 0.0405], ["Sb", 0.8811, 0.1235, 0.0426], ["Sb", 0.6241, 0.8836, 0.0424], ["Sb", 0.8705, 0.6217, 0.045], ["Ga", 0.9739, 0.2597, 0.991], ["Ga", 0.2728, 0.9669, 0.0055], ["Ga", 0.9747, 0.7711, 0.0048], ["Ga", 0.2829, 0.4673, 0.0001], ["Ga", 0.4676, 0.2644, 0.9979], ["Ga", 0.7783, 0.9783, 0.9981], ["Ga", 0.4709, 0.7798, 0.0027], ["Ga", 0.7884, 0.4603, 0.0017], ["O", 0.6004, 0.0717, 0.7423], ["O", 0.432, 0.5425, 0.7544], ["O", 0.5969, 0.5711, 0.6725], ["O", 0.0044, 0.1697, 0.6474], ["Nb", 0.6347, 0.3694, 0.8823], ["Nb", 0.9265, 0.7163, 0.824], ["O", 0.1006, 0.1951, 0.9653], ["O", 0.7746, 0.6659, 0.8227], ["Nb", 0.1768, 0.1308, 0.9261], ["O", 0.9953, 0.3303, 0.5919], ["O", 0.3885, 0.3876, 0.4668], ["O", 0.0176, 0.7403, 0.9526], ["O", 0.1636, 0.3653, 0.8805], ["O", 0.3796, 0.3706, 0.9819], ["O", 0.9458, 0.6081, 0.777], ["Nb", 0.1722, 0.0932, 0.5123], ["O", 0.7327, 0.0404, 0.9508], ["O", 0.8337, 0.0457, 0.7139], ["Zr", 0.3207, 0.3186, 0.8626], ["O", 0.5279, 0.1249, 0.5519], ["O", 0.2452, 0.0226, 0.8845], ["O", 0.1861, 0.8453, 0.7686], ["O", 0.4702, 0.8977, 0.7483], ["Nb", 0.7742, 0.1551, 0.9197], ["O", 0.8565, 0.8078, 0.5642], ["Zr", 0.2444, 0.5009, 0.6098], ["O", 0.1812, 0.0747, 0.7705], ["Nb", 0.5669, 0.9959, 0.5228], ["O", 0.5621, 0.7548, 0.806], ["O", 0.7451, 0.2075, 0.7705], ["Nb", 0.7889, 0.8479, 0.5162], ["O", 0.3801, 0.1109, 0.7817], ["O", 0.7022, 0.3024, 0.9234], ["O", 0.7133, 0.533, 0.9621], ["O", 0.9223, 0.8606, 0.8158], ["O", 0.4876, 0.3183, 0.8838], ["O", 0.1734, 0.8546, 0.6827], ["O", 0.1159, 0.9673, 0.8304], ["O", 0.2307, 0.222, 0.4943], ["O", 0.494, 0.1804, 0.9523], ["O", 0.0647, 0.1499, 0.8859], ["O", 0.2794, 0.7807, 0.4925], ["Nb", 0.2668, 0.0523, 0.8281], ["O", 0.3616, 0.8674, 0.9762], ["Nb", 0.9609, 0.1427, 0.697], ["O", 0.6158, 0.3477, 0.5744], ["O", 0.0284, 0.4486, 0.5113], ["O", 0.9185, 0.3309, 0.8578], ["O", 0.103, 0.6435, 0.4603], ["O", 0.5683, 0.7211, 0.9671], ["O", 0.0206, 0.7907, 0.6225], ["O", 0.2062, 0.2166, 0.8282], ["Nb", 0.0828, 0.5202, 0.7801], ["O", 0.2834, 0.4204, 0.659], ["O", 0.0347, 0.2313, 0.7314], ["Nb", 0.0596, 0.2848, 0.8545], ["O", 0.5, 0.5453, 0.9274], ["O", 0.4669, 0.9527, 0.4792], ["O", 0.8326, 0.0576, 0.8034], ["Nb", 0.539, 0.4956, 0.718], ["O", 0.4053, 0.3326, 0.5415], ["O", 0.2944, 0.2184, 0.9164], ["O", 0.1008, 0.5297, 0.5844], ["O", 0.6119, 0.6589, 0.7378], ["O", 0.8901, 0.1962, 0.9469], ["O", 0.465, 0.3912, 0.6943], ["Nb", 0.5987, 0.6579, 0.5045], ["Nb", 0.3732, 0.5319, 0.8059], ["O", 0.9627, 0.6231, 0.6592], ["O", 0.2477, 0.5082, 0.5035], ["Nb", 0.6843, 0.6965, 0.6846], ["O", 0.5243, 0.5372, 0.8239], ["O", 0.6179, 0.1255, 0.8872], ["O", 0.8174, 0.6981, 0.714], ["Nb", 0.4403, 0.0641, 0.7375], ["Nb", 0.8928, 0.7159, 0.6065], ["O", 0.9336, 0.9309, 0.8948], ["O", 0.0905, 0.378, 0.8024], ["O", 0.7718, 0.7313, 0.9269], ["Nb", 0.9069, 0.8026, 0.9245], ["O", 0.7801, 0.7153, 0.4888], ["O", 0.2628, 0.0103, 0.4755], ["Nb", 0.4887, 0.2594, 0.5759], ["Nb", 0.6445, 0.6366, 0.9339], ["O", 0.7643, 0.7195, 0.6364], ["O", 0.8274, 0.4167, 0.5471], ["O", 0.2175, 0.8196, 0.8778], ["O", 0.4338, 0.1723, 0.7003], ["O", 0.9389, 0.7104, 0.8768], ["O", 0.2273, 0.5485, 0.7793], ["O", 0.2369, 0.9757, 0.5458], ["Nb", 0.6277, 0.6463, 0.8384], ["O", 0.9002, 0.5891, 0.5806], ["O", 0.4385, 0.9761, 0.9082], ["O", 0.3255, 0.6859, 0.8212], ["Nb", 0.9816, 0.4569, 0.5613], ["Nb", 0.3316, 0.9096, 0.5102], ["O", 0.0466, 0.0181, 0.7111], ["O", 0.4558, 0.9195, 0.5485], ["O", 0.7047, 0.303, 0.841], ["Nb", 0.9383, 0.6019, 0.7129], ["O", 0.0667, 0.6945, 0.7169], ["O", 0.1244, 0.143, 0.5662], ["O", 0.2634, 0.2872, 0.7275], ["Nb", 0.1153, 0.2345, 0.6074], ["O", 0.8768, 0.8733, 0.9785], ["O", 0.0926, 0.6911, 0.8191], ["O", 0.8473, 0.4743, 0.7119], ["O", 0.057, 0.4856, 0.7302], ["Nb", 0.5861, 0.8095, 0.7557], ["O", 0.6784, 0.5756, 0.5402], ["Nb", 0.3163, 0.8932, 0.9178], ["O", 0.711, 0.8934, 0.7662], ["Nb", 0.8346, 0.2245, 0.8189], ["O", 0.7054, 0.3024, 0.4951], ["O", 0.6492, 0.41, 0.7414], ["O", 0.839, 0.1308, 0.8689], ["O", 0.7133, 0.9791, 0.5368], ["O", 0.3658, 0.519, 0.5731], ["Zr", 0.1631, 0.2372, 0.7677], ["O", 0.3864, 0.1506, 0.8544], ["O", 0.337, 0.5028, 0.868], ["Nb", 0.364, 0.589, 0.9141], ["O", 0.8357, 0.2521, 0.6998], ["Nb", 0.7447, 0.0452, 0.7563], ["O", 0.2132, 0.6409, 0.6448], ["O", 0.5924, 0.7136, 0.8827], ["O", 0.6728, 0.5175, 0.8805], ["O", 0.2214, 0.2059, 0.6512], ["Nb", 0.7931, 0.3488, 0.7379], ["O", 0.2077, 0.3431, 0.5925], ["O", 0.4489, 0.6379, 0.5137], ["O", 0.6193, 0.8247, 0.694], ["Nb", 0.1778, 0.9488, 0.7299], ["O", 0.8716, 0.3553, 0.7839], ["O", 0.3271, 0.9197, 0.8203], ["O", 0.429, 0.2589, 0.6239], ["O", 0.6153, 0.0917, 0.4718], ["Nb", 0.2175, 0.7912, 0.8243], ["O", 0.9915, 0.1779, 0.814], ["O", 0.3711, 0.7437, 0.9148], ["Nb", 0.3857, 0.4876, 0.5188], ["Nb", 0.3308, 0.2847, 0.677], ["O", 0.6211, 0.8161, 0.5124], ["O", 0.3113, 0.9976, 0.7136], ["Zr", 0.966, 0.0101, 0.8441], ["O", 0.0442, 0.0646, 0.4881], ["O", 0.5541, 0.4714, 0.4968], ["Nb", 0.6861, 0.4124, 0.5309], ["O", 0.9057, 0.3893, 0.9845], ["O", 0.8778, 0.9141, 0.4814], ["O", 0.2193, 0.9931, 0.9531], ["Nb", 0.1085, 0.7294, 0.6643], ["Nb", 0.4789, 0.134, 0.9021], ["O", 0.2702, 0.5469, 0.9515], ["O", 0.3482, 0.3816, 0.8087], ["O", 0.6169, 0.6314, 0.4515]]}, "definitions": "The barrier for holes is the channel's valence edge less the insulator's, and that for electrons is the insulator's conduction edge less the channel's. By our own rule, the glass's valence edge passes over one filled level for every 20 anions, which in oxides usually puts it 0.2 to 0.7 eV under the highest, and with nitrogen can put it further. Its conduction edge passes over up to as many empty levels that are spread over fewer than ten atoms.", "run_times": ["r²SCAN and HSE06 on the channel's crystal in our DFT code (8 atoms): 64 s on 16 vCPUs (AMD EPYC).", "melt, quench and vibrations of the glass with PET-MAD, 6 runs (100 atoms): 1,898 to 2,114 s each on 4 vCPUs (AMD EPYC).", "r²SCAN relaxation of the glass in our DFT code, 6 runs (100 atoms): 199 to 458 s each on 16 vCPUs (AMD EPYC).", "levels of the glass in our DFT code, once with HSE06 and twice with dielectric-dependent PBE0, 6 runs (100 atoms): 321 to 491 s each on 16 vCPUs (AMD EPYC, Intel Xeon).", "melt and quench of the insulator on the channel with PET-MAD, 10 runs (245 atoms): 671 to 1,405 s each on 16 vCPUs (AMD EPYC, Intel Xeon).", "r²SCAN relaxation of the stack in our DFT code, 10 runs (245 atoms): 485 to 828 s each on 16 vCPUs (AMD EPYC, Intel Xeon)."]}